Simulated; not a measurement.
{"formula": "MgV4O8F4", "space_group": "P1", "property": "relaxed structure and formation energy", "method": {"name": "r²SCAN+U (U = 1 eV on V)", "program": "dft", "known_error": "On oxides and halides with a U in our tests, it missed measured formation enthalpies by 0.03 eV per atom and volumes by 1% on average. Its competing phases and elements may have used any of our builds. Put on one zero, their energies agreed within 0.13 meV per atom in nine of ten, but about one magnetic run in fifty ended in another state."}, "notes": ["The hull is built from a list of measured and predicted phases of these elements, in the same method. Most of those were relaxed by a learned potential and then loosely by DFT, which in a few left the potential's cell as it was.", "The energies of the metals with a U, and of O₂, F₂ and Cl₂, each have a shift that is fitted to measured formation enthalpies.", "In our tests on fluorides of Cr and Co, the method favoured the metal's higher valence by about 0.2 eV per metal atom, which bears on the energy above the hull.", "A label such as V1 counts that element's sites, in the structure's order.", "The formation energy is relative to hcp Mg, V's fitted energy, O₂'s fitted energy and F₂'s fitted energy.", "The relaxed crystal is itself among the listed phases, one from the Materials Project.", "Its gap is called direct or indirect in the zone of the magnetic cell, which is twice as large as the crystal's primitive cell and folds its bands.", "In our tests on six oxides and oxyhalides of Ti or V with one d electron, the gap in r²SCAN with a U was 0.1 to 0.7 eV too narrow in three, but about 0.8 too wide in the three whose measured gaps are only 0.1 to 0.2 eV.", "r²SCAN+U can choose the wrong magnetic order, or give one to a crystal that really has none.", "A U can give moments to a compound with one d electron that really has none, as it does the metal SrVO₃, and VO₂, whose ions really pair."], "caution": "Some of these results are doubtful; see the notes after them.", "structure": {"cell": {"a": 4.975, "b": 5.333, "c": 8.836, "alpha": 82.46, "beta": 77.57, "gamma": 67.19}, "sites": [["Mg", "1a", -0.0055, 0.0106, -0.0027], ["V", "1a", 0.0092, 0.6421, 0.4356], ["V", "1a", 0.2353, -0.0031, 0.6423], ["V", "1a", 0.3281, 0.434, 0.8979], ["V", "1a", 0.6595, 0.5443, 0.1654], ["O", "1a", -0.001, 0.6172, 0.0164], ["O", "1a", 0.0371, 0.3919, 0.5686], ["O", "1a", 0.1588, 0.8759, 0.4977], ["O", "1a", 0.267, 0.1811, 0.83], ["O", "1a", 0.3076, 0.5121, 0.3015], ["O", "1a", 0.3982, 0.6571, 0.7568], ["O", "1a", 0.6007, 0.3327, 0.0129], ["O", "1a", 0.7421, 0.6615, 0.3142], ["F", "1a", 0.4042, 0.8418, 0.0665], ["F", "1a", 0.6307, 0.954, 0.5415], ["F", "1a", 0.8825, 0.0284, 0.7837], ["F", "1a", 0.9195, 0.1751, 0.2011]], "relaxed_in": "r²SCAN+U (U = 1 eV on V)", "before_relaxation": {"source": "a calculated one from the Materials Project", "space_group": "P1", "cell": {"a": 5.073, "b": 5.416, "c": 8.989, "alpha": 82.16, "beta": 77.62, "gamma": 66.68}, "sites": [["Mg", "1a", 0, 0, 0], ["V", "1a", 0.0062, 0.6494, 0.4349], ["V", "1a", 0.2269, 0.0059, 0.6453], ["V", "1a", 0.3359, 0.4239, 0.8962], ["V", "1a", 0.6619, 0.5349, 0.1658], ["O", "1a", 0.0088, 0.6059, 0.0155], ["O", "1a", 0.0282, 0.3975, 0.5702], ["O", "1a", 0.1437, 0.8812, 0.5015], ["O", "1a", 0.2677, 0.1715, 0.8283], ["O", "1a", 0.3128, 0.5131, 0.3042], ["O", "1a", 0.3947, 0.6525, 0.756], ["O", "1a", 0.608, 0.33, 0.014], ["O", "1a", 0.7495, 0.6633, 0.3102], ["F", "1a", 0.4084, 0.8408, 0.066], ["F", "1a", 0.6164, 0.9613, 0.5384], ["F", "1a", 0.8752, 0.0315, 0.788], ["F", "1a", 0.9188, 0.1624, 0.2044]]}}, "values": {"formation_energy_eV_per_atom": -2.643, "energy_above_hull_meV_per_atom": 94, "band_gap_eV": 0.95, "gap_is_direct": false, "least_direct_gap_eV": 0.97, "density_g_per_cm3": 3.4, "volume_Å3_per_atom": 12.4, "magnetic_order": "antiferromagnetic", "kind_of_order_is_decided_in_this_method": false, "net_moment_μB_per_formula_unit": 0.0, "dimensions_of_bonding": 3, "is_polar": true, "nearest_neighbours_Å": {"V–O": 1.64, "V–F": 1.86, "Mg–F": 2.01}, "neighbours": {"Mg": "3 F (1 at 2.01, 1 at 2.06 and 1 at 2.08 Å) and 3 O (1 at 2.04, 1 at 2.07 and 1 at 2.14 Å)", "V1": "4 O at 1.64 to 1.87 Å and 1 F at 2.10 Å [VO₄F square pyramid]", "V2 and V4": "4 O (1 at 1.68 to 1.71 and 3 at 1.92 to 2.10 Å) and 2 F at 1.86 to 1.92 Å [VO₄F₂ octahedron, uneven bonds, angles 75 to 108°]", "V3": "4 O (1 at 1.68, 1 at 1.70 and 2 at 1.74 Å) [VO₄ tetrahedron, angles 106 to 116°]", "O1, O4 and O7": "2 V (1 at 1.70 to 1.74 and 1 at 2.00 to 2.10 Å) and 1 Mg at 2.04 to 2.14 Å", "O2, O5 and O6": "2 V (1 at 1.64 to 1.68 and 1 at 1.92 to 2.03 Å) (146 to 151° apart)", "O3 and O8": "2 V at 1.68 to 1.87 Å (148 to 150° apart)", "F1, F3 and F4": "1 V at 1.86 to 1.92 Å and 1 Mg at 2.01 to 2.08 Å", "F2": "2 V at 1.91 and 2.10 Å (137° apart)"}, "shortest_distances_of_other_pairs_Å": {"Mg–V": 3.02, "V–V": 3.38}, "lowest_mixture_of_other_formulas": [{"formula": "V3O7", "space_group": "C2/c", "share_of_atoms": 0.588, "formation_energy_eV_per_atom": -2.347, "structure_is_from": "the Materials Project"}, {"formula": "VOF2", "space_group": "Cc", "share_of_atoms": 0.235, "formation_energy_eV_per_atom": -2.88, "structure_is_from": "our own calculations"}, {"formula": "MgF2", "space_group": "P4_2/mnm", "share_of_atoms": 0.176, "formation_energy_eV_per_atom": -3.849, "structure_is_from": "the Materials Project"}], "energy_above_that_mixture_meV_per_atom": 94}, "notes_on_the_results": {"notes": ["DFT reaches this structure both by itself and after a learned potential has taken the relaxation's first steps. No distortion of lower symmetry was looked for, except any that an order of spins or orbitals brings, so the crystal may be unstable against one.", "The lowest orders that were compared lie within 1 meV per magnetic atom of each other, so in this method the crystal would order only below about 10 K, if at all, unless other pairs of spins couple more strongly.", "Through its 3 O and 3 F, Mg shares edges with 2 V, and corners with 5 V. Through its 4 O and 0 to 2 F, each V shares an edge with 0 to 1 Mg, and corners with 0 to 3 Mg and 4 to 5 V (V–O/F–V 129 to 151°).", "Another structure of this formula, one from the Materials Project in space group P1 too but with its atoms arranged differently, lies 6 meV per atom above the crystal.", "The magnetic order is undecided, since the lowest states are too close to rank with confidence.", "The gap depends on the order: in r²SCAN+U and on the same k-points, another state, with a net moment of 2.0 μB per formula unit, has a gap that is 0.12 eV narrower.", "Occupations of the d shells' natural orbitals, out of 1 for each spin, with U = 1 eV on V: V1, majority 0.38, 0.35, 0.32, 0.31, 0.28 and minority 0.36, 0.33, 0.30, 0.28, 0.26; V2, majority 0.96, 0.34, 0.27, 0.24, 0.23 and minority 0.30, 0.24, 0.20, 0.19, 0.10; V3, 0.36, 0.34 × 2, 0.29, 0.28 in both spins; V4, majority 0.97, 0.35, 0.26, 0.25, 0.23 and minority 0.30, 0.24, 0.19 × 2, 0.10.", "The electrons with a U may settle in several states, and this is the lowest that a search found in this cell."]}, "run_times": {"relaxation_and_ground_state": ["The learned potential PET-OMat, first guess at the structure, which DFT may not use (17 atoms): 8 s on 4 vCPUs (Intel Xeon).", "r²SCAN+U single point, 34 runs: from 7 s (17 atoms, 90 k-points, light settings) to 55 s (17 atoms, 256 k-points, spin-polarised) on 16 vCPUs (AMD EPYC), summing to 15 min.", "r²SCAN+U search for the lowest filling of the orbitals, 3 runs (spin-polarised, light settings): from 31 s (17 atoms, 12 k-points) to 67 s (34 atoms, 9 k-points) on 4 vCPUs, summing to 2.2 min.", "r²SCAN+U relaxation, 2 runs (17 atoms, spin-polarised): 27 s (48 k-points, 8 steps) and 64 s (90 k-points, 10 steps) on 16 vCPUs (AMD EPYC).", "r²SCAN+U single point with band energies, 2 runs (34 atoms, 98 k-points, spin-polarised): 93 s (bands at 52 k-points) and 2.9 min (bands at 191 k-points) on 16 vCPUs (AMD EPYC).", "Together these used 5.9 vCPU-hours."]}}